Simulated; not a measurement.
{"formula": "NaPb2PuBr8", "space_group": "P-1", "property": "refractive index and optical absorption", "method": {"name": "r²SCAN+rVV10 by independent particles, moved to HSE06's gap, without excitons, local fields, phonons or spin–orbit coupling", "program": "dft", "known_error": "We have no test on magnets, and in our tests on 54 other crystals with direct gaps over 1.2 eV, it missed the refractive index measured below the gap by 3% on average."}, "notes": ["Spin–orbit coupling, which is left out, splits a partly filled f shell, and may change the gap and this spectrum markedly.", "The onsets share the error of HSE06's gap. We have no test on such magnets, and in our tests on four magnetic dioxides of actinides HSE06 missed the measured gap by 0.3 eV on average.", "Coordinates of k are in the reciprocal axes of the conventional cell.", "The remaining notes are on the crystal's structure and ground state.", "A partly filled 5f shell has several states in r²SCAN, and a calculation can end in one that is up to 0.1 eV per atom above the lowest, with another gap and another ranking of the magnetic orders.", "r²SCAN puts the filled 5f levels of plutonium too high and the empty ones too low, so the real gap may be much wider than r²SCAN's, as it was by 1.5 to 2 eV in our tests of three dioxides.", "With spin–orbit coupling a gap in r²SCAN+rVV10 is usually too narrow, so it needn't be nearer the real one than the gap without.", "r²SCAN+rVV10 can choose the wrong magnetic order, or give one to a crystal that really has none."], "caution": "Some of these results are doubtful; see the notes after them.", "values": {"refractive_index_at_long_wavelengths": 1.89, "electronic_permittivity": 3.56, "refractive_index_at_589_nm": 1.93, "refractive_index_at_589_nm_by_polarisation": {"at 37° from b": 1.92, "at 37° from a": 1.93, "along c": 1.94}, "birefringence_at_long_wavelengths": 0.024, "birefringence_at_589_nm": 0.025, "abbe_number": 30, "onset_of_direct_absorption_at_1_per_μm_eV": 4.51, "onset_above_band_gap_eV": 1.33, "onset_of_direct_absorption_at_10_per_μm_eV": 5.53, "direct_absorption_at_589_nm_per_μm": 0, "efficiency_of_an_ideal_solar_cell_0.5_μm_thick_by_direct_absorption_percent": 0.3}, "structure": {"cell": {"a": 6.66, "b": 7.053, "c": 8.81, "alpha": 90.18, "beta": 89.73, "gamma": 89.61}, "sites": [["Na", "1a", 0, 0, 0], ["Pb", "2i", 0.4988, 0.4996, 0.2404], ["Pu", "1b", 0, 0, 0.5], ["Br", "2i", 0.2445, 0.8584, 0.2548], ["Br", "2i", 0.2445, 0.8554, 0.7443], ["Br", "2i", 0.2329, 0.3411, 0.5014], ["Br", "2i", 0.2462, 0.3451, -0.0004]], "relaxed_in": "r²SCAN+rVV10", "starting_structure": "a calculated one from the Alexandria database"}, "ground_state": {"method": "r²SCAN+rVV10", "program": "dft", "energy_above_hull_meV_per_atom": 46, "magnetic_order": "ferromagnetic", "kind_of_order_is_decided_in_this_method": false}, "notes_on_the_results": {"notes": ["Every transition is moved up by 2.17 eV, which makes the least direct gap 3.23 eV, as in HSE06. The band gap in HSE06 is 3.18 eV, and without phonons nothing is absorbed between the two.", "The transition across r²SCAN+rVV10's least direct gap, at the zone-boundary point k = (0.5, 0.5, 0.5), is forbidden or nearly so: its Kane energy 2|p|²/m is under 0.01 eV. No transition at that point up to 3.0 eV higher has a mean Kane energy of 1 eV.", "Direct absorption that is under 1 per μm, but can still matter in a thick piece, begins at the least direct gap of 3.23 eV.", "Some polarisation reaches 1 per μm at 3.57 eV, but from 3.99 to 4.46 eV none does, and only at 4.57 eV do they all. The first polarisation lies at 25° from a and the last at 44° from a, 66° apart. In between, the strongest absorption falls back to 0.00 per μm, at 3.77 eV.", "Up to 10 eV, the mean ε₂, smoothed by 0.1 eV, has a peak of 7.3 at 7.4 eV.", "Sunlight (AM1.5G) offers 1.1 mA/cm² above the band gap of 3.18 eV, of which a film 500 nm thick on a mirror, with no reflection at its front, absorbs 0.1. With only the radiative loss of a perfect absorber with that gap, a film's efficiency would be 0.3%. That is as uncertain as the absorption near the edge.", "The shift exceeds the gap that it corrects, so the strength of the absorption near the edge is uncertain. Where that absorption is strong, the index is uncertain too, even at long wavelengths. In a magnet one shift for all transitions is crude, and those within an ion's own shell, which colour many such crystals, are missing. With Pb and Pu, spin–orbit coupling could lower the edge by anything from almost nothing to about 1.2 eV, and no value from this spectrum is corrected for that. If p, d or f levels of Pb and Pu form a band edge, spin–orbit coupling mixes them, which can brighten a weak or forbidden transition, though not one that parity forbids, and can shrink the spread between polarisations. r²SCAN+rVV10 misplaces the f levels of Pu, so the transitions from or to them are unreliable.", "A weaker band lies below the main absorption, and the onset at 1 per μm may be either's.", "The remaining notes are on the crystal's structure and ground state.", "The crystal's structure is within 0.1 Å of space group P2/m.", "The ground state's moments on plutonium are the spins alone, without the orbital moments that spin–orbit coupling brings. The real moments on plutonium, and their order, may be quite different, or they may vanish.", "The magnetic order is undecided, since the lowest states are too close to rank with confidence."]}, "run_times": {"this_property": ["HSE06 single point with band energies, 2 runs (12 atoms, 24 k-points, bands at 5 k-points, spin-polarised): 8.1 to 16 min each on 16 vCPUs.", "PBEsol+U single point, 2 runs (12 atoms, 8 k-points, spin-polarised): 24 s to 2.3 min each on 4 vCPUs (Intel Xeon).", "PBEsol+U search for the lowest filling of the orbitals (12 atoms, 8 k-points, spin-polarised, light settings): 3.0 min on 4 vCPUs (Intel Xeon).", "r²SCAN+rVV10 single point with independent-particle optics, 2 runs (12 atoms, 108 k-points, spin-polarised): 6.3 min (1 k-point for the optics, 33 empty bands) and 22 min (83 empty bands, k·p interpolation between the k-points) on 16 vCPUs (Intel Xeon).", "Together these used 14 vCPU-hours."]}}